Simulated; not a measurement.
{"formula": "YMn6Sn6", "space_group": "P6/mmm", "property": "phonon-limited electrical resistivity", "method": {"name": "Harmonic phonons and their coupling to each spin's electrons by linear response in PBEsol, without spin–orbit coupling, and then the Boltzmann equation with the spins held in the ground state's order, whose result our own script scales to the converged plasma energies", "program": "dft", "known_error": "It leaves out magnons and disorder of the spins, and in our tests it gave 0.24 to 0.79 times the measured resistivities of seven magnets that are ordered at 300 K, and Fe's current a polarisation of 21%, against 77% measured in a film (arXiv:2412.20531)."}, "notes": ["The mesh of phonons stands for a supercell 16 Å wide.", "The resistivity that is given without an axis is the inverse of the conductivity's mean over directions, any mean free path is a mean too, and each plasma energy a root mean square.", "Magnons and disorder of the spins are left out. They add to the resistivity and mix the two spins' currents, the more so the nearer the ordering temperature is, which isn't calculated here.", "A magnet's phonons are interpolated plainly, with no correction from the mesh for the Fermi surface, which can put λ a fifth or more off.", "These numbers are for spins that are held in order, which can itself make directions differ. If the real crystal orders only below 300 K, or not at all, then at 300 K its current isn't polarised, and any disordered moments may scatter more than the phonons do.", "It's in PBEsol since we don't run r²SCAN's linear response on magnets.", "The remaining notes are on the crystal's structure and ground state.", "r²SCAN can give a metal moments that are too large, or that the real one lacks, and can choose the wrong order.", "r²SCAN's large moments on Mn made several metals' volumes over 5% too large in our tests."], "caution": "Some of these results are doubtful; see the notes after them.", "structure": {"cell": {"a": 5.682, "c": 9.142}, "sites": [["Y", "1a", 0, 0, 0], ["Mn", "6i", 0.5, 0, 0.247], ["Sn", "2c", "1/3", "2/3", 0], ["Sn", "2d", "1/3", "2/3", 0.5], ["Sn", "2e", 0, 0, 0.3358]], "relaxed_in": "r²SCAN", "starting_structure": "a calculated one from the Materials Project"}, "values": {"resistivity_300K_microohm_cm": 20, "resistivity_by_axis_300K_microohm_cm": {"a": 40, "c": 10}, "current_weighted_mean_free_path_300K_nm": 18, "currents_spin_polarisation_towards_the_majority_percent": 60, "largest_size_of_that_polarisation_along_any_direction_percent": 90, "carriers_by_spin": {"majority": {"plasma_energy_eV": 2.1, "states_at_fermi_level_per_eV_per_atom": 0.11, "electron_phonon_coupling_lambda": 0.088, "transport_electron_phonon_coupling": 0.1}, "minority": {"plasma_energy_eV": 1.7, "states_at_fermi_level_per_eV_per_atom": 0.24, "electron_phonon_coupling_lambda": 0.24, "transport_electron_phonon_coupling": 0.25}}}, "measured": ["The measured Néel temperature is 345 K, by neutron diffraction, on a single crystal (Ghimire et al., arXiv:2007.02399, 2020)."], "ground_state": {"method": "r²SCAN", "program": "dft", "energy_above_hull_meV_per_atom": 4, "magnetic_order": "ferromagnetic", "kind_of_order_is_decided_in_this_method": false}, "notes_on_the_results": {"notes": ["The values aren't for the structure given, but for the one to which it relaxes again in PBEsol, where its volume is 13.7% smaller and its cell's proportions change by 2%. The moments within its atoms' spheres are 40% below the ground state's, and its net moment is 12.53 μB per formula unit, against the ground state's 20.81.", "The current is shared between the spins by Ziman's formula, as if only phonons scattered, and no collision flipped a spin. Its polarisation is then +60% in the mean over directions, and runs from −1% to +90% with the direction.", "Any mean free path isn't scaled to the converged plasma energies, and its convergence wasn't checked. With an eighth of the points on the mesh for the Fermi surface, the resistivity differs by up to 18%. For a spin that carries much of the current, the density of states on the mesh for the Fermi surface is 5% below the converged one, so λ is probably about as much too low. The phonons' own mesh wasn't refined. At q = (0.5, 0, 0) and q = (0.5, 0, 0.5) in the reciprocal axes of the cell that is given, where a distortion would double the primitive cell, the phonons are merely interpolated, so an instability there could be missed.", "In PBEsol the crystal relaxed again to a volume 14% smaller than the ground state's. So a difference from a value for the structure given may be partly the structure's.", "The remaining notes are on the crystal's structure and ground state.", "The magnetic order is undecided, since the lowest states are too close to rank with confidence."]}, "run_times": {"this_property": ["PBEsol single point, 2 runs (13 atoms, spin-polarised): 10 s (48 k-points) and 39 s (486 k-points) on 4 vCPUs (AMD EPYC).", "PBEsol relaxation (13 atoms, 196 k-points, spin-polarised, 7 steps): 16 s on 16 vCPUs (AMD EPYC).", "PBEsol DFPT electron–phonon coupling with its ground state and Boltzmann resistivity (13 atoms, 144 k-points, 18-point q-mesh, 3,888-point fine k- and q-mesh, spin-polarised): 54 min on 60 vCPUs (Intel Xeon).", "Together these used 54 vCPU-hours."]}}